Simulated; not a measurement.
{"material": "amorphous Ca₀.₉Hf₀.₁O₁.₁ on monolayer WS₂", "family": "amorphous insulators on monolayer channels", "design": {"channel": "WS2", "host": "Ca", "guest": "Hf", "share": 0.1, "nitrogen": 0}, "what": "band alignment of amorphous Ca₀.₉Hf₀.₁O₁.₁ and monolayer WS₂, as the mean of 5 stacks", "method": "A stack is periodic, with one perfect trigonal prismatic sheet of 12 formula units between the two faces of a film of the insulator. The film was melted and quenched alone by the learned potential PET-MAD, with every mass set to 25 u, and four hydrogens on each face, which extra anions balance (two H₂O in an oxide). Restraints kept it within 21 Å, the anions apart, and each hydrogen on an anion near its face. That potential, with D3's dispersion, laid the sheet on the film and set the stack's height. Then r²SCAN+rVV10 relaxed its atoms for up to about eight steps at Γ, and r²SCAN at one other k-point lined up the sheet and the film's middle by the potentials at their atoms. The insulator's edges are medians over 5 cells of the glass alone, which PET-MAD quenched and r²SCAN relaxed. They are from PBE0 with 1/ε∞ of exact exchange, in one snapshot of PET-MAD's zero-point and 300 K vibrations. The sheet is cut from the 2H crystal, as r²SCAN+rVV10 relaxes that. Its edges are the free sheet's in HSE06, each moved as spin–orbit coupling moves r²SCAN's. The code is our DFT code, but for the crystal, the spin–orbit shifts and the glass's ε∞, which are VASP's. VASP is version 6.6.1, in our patched build r9 for the channel, and our patched build r10 for the permittivity. Stacks and cells of the glass are tested by their structures, with limits of our own, and those that fail are left out of the means. A stack fails if its film flew apart in the melt, if its film is polarised, if it holds a molecule of N₂, or if it partly crystallised. A cell of the glass fails for either of the last two reasons, and also counts as partly crystallised if neighbouring cations' bond-order vectors q₆ overlap by over 0.5 on average. One with a bond between two anions is also run in r²SCAN on 2×2×2 k-points, and fails unless it has a gap of at least 0.5 eV there. Any that fail several tests are counted under only one. The method's own check against measurements was made without these tests. A film counts as polarised if its ions' formal charges, such as −2 for O, add up to a dipole of over 15 e Å, or if its potential varies by over 1 eV with depth. That potential is r²SCAN's at the atoms, less the bulk glass's, averaged over each of six layers 3 Å deep, and without the part that the two surfaces share in the median of this design's films. PET-MAD gives forces in two ways, as the gradient of its energy and by a quicker direct prediction, which needn't agree with it. The glass alone was quenched with the gradient. The stacks, and the glasses in the method's own check against measurements, were quenched with the direct forces. The optical permittivity is from r²SCAN in VASP.", "check_against_measurements": {"summary": "This method failed its check, against 20 barriers for holes by photoemission on MoS₂ and WS₂ of one or more layers. A change of insulator was 1.31 eV off (root mean square), where 0.5 was allowed and predicting no change gives 1.28. The values were 1.0 eV off, and the worst, one each of TiO₂ and ZnO, 2.5 eV. Three changes of channel on silica were 0.95 eV off, against 0.57. Six conduction edges by internal photoemission were from 0.4 eV too low to 1.4 eV too high. These figures are from before hydrogen was tethered to the anions in the melt. The channel's gap, which the barrier for electrons subtracts, is unchecked, as are the density, the permittivity and the bonds.", "properties": {}}, "caveats": ["A stack has a gap if r²SCAN gives it over 0.3 eV at its one k-point. The others are averaged in, and the mean is unsound if they are the majority.", "By our own rule, a cell is partly crystallised if its cations' strongest Bragg peak is over half a perfect crystal's. Glassy ones have 0.15 to 0.4 of it, and some lie between.", "The hybrid's gaps of these glasses can miss those of real films by about 2 eV either way. Silica's is 9.9 eV against a measured 8.9 (Afanas'ev and Stesmans, 2000).", "The quick quench leaves defects in some films, such as molecules of water, or silicon with under four anions."], "caution": "Some of these results are doubtful; see the notes after them.", "percent_of_stacks_with_a_gap": null, "channel_gap_ev": 2.09, "values": {"electron_barrier_ev": null, "hole_barrier_ev": null, "insulator_gap_ev": 5.349, "density_g_cm3": 3.602, "optical_permittivity": 3.366}, "standard_errors_of_sampling": {"electron_barrier_ev": null, "hole_barrier_ev": null, "insulator_gap_ev": 0.061, "density_g_cm3": 0.018, "optical_permittivity": 0.015}, "standard_deviation_between_stacks_ev": null, "with_the_glass_edges_from": {"r2scan": {"electron_barrier_ev": null, "hole_barrier_ev": null}, "hse06": {"electron_barrier_ev": null, "hole_barrier_ev": null}, "dielectric_dependent_pbe0_at_rest": {"electron_barrier_ev": null, "hole_barrier_ev": null}}, "tests_of_the_structures": {"stacks": {"calculated": 16, "passed": 5, "partly_crystallised": 6, "polarised": 5}, "cells_of_the_glass": {"calculated": 6, "passed": 5, "partly_crystallised": 1}}, "estimate_for_four_sheets": {"how": "No such stack was calculated. Four free sheets' edges are placed by the potentials at their outermost sheet's atoms, in the monolayer's line-up. They are from a 6×6 k-mesh, which can widen the gap by about 0.1 eV.", "electron_barrier_ev": null, "hole_barrier_ev": null, "channel_gap_ev": 1.674}, "definitions": "The barrier for holes is the channel's valence edge less the insulator's, and that for electrons is the insulator's conduction edge less the channel's. By our own rule, the glass's valence edge passes over one filled level for every 20 anions, which in oxides usually puts it 0.2 to 0.7 eV under the highest, and with nitrogen can put it further. Its conduction edge passes over up to as many empty levels that are spread over fewer than ten atoms.", "notes_on_the_results": {"caveats": ["The barriers rest on the dipoles of the film's faces, which the potential and the assumed amount of hydrogen set, and the standard errors leave that out. The potential feels no long-range field, and nothing keeps a film unpolarised. So a stack's barriers are for the film's middle, between faces whose own can differ by up to 1 eV in the stacks that count. An insulator that is grown on a sheet may meet it quite differently, and its screening of the sheet's gap isn't included."], "why_null": "Values of percent_of_stacks_with_a_gap, electron_barrier_ev, hole_barrier_ev and standard_deviation_between_stacks_ev that aren't known to be sound are left out."}, "run_times": ["r²SCAN and HSE06 on the channel in our DFT code, 2 runs (3 to 12 atoms): 22 to 28 s each on 16 vCPUs (AMD EPYC, Intel Xeon).", "melt and quench of the film with PET-MAD, 16 runs (134 atoms): 1,452 to 2,256 s each on 4 vCPUs (AMD EPYC, Intel Xeon).", "relaxation of the sheet on the film with PET-MAD and D3, 16 runs (170 atoms): 357 to 1,421 s each on 4 vCPUs (AMD EPYC, Intel Xeon).", "r²SCAN+rVV10 relaxation of the stack in our DFT code, 16 runs (170 atoms): 91 to 228 s each on 16 vCPUs (AMD EPYC, Intel Xeon).", "melt, quench and vibrations of the glass with PET-MAD, on its energy's gradient, 6 runs (109 atoms): 3,673 to 3,803 s each on 4 vCPUs (AMD EPYC).", "r²SCAN relaxation of the glass in our DFT code, 6 runs (109 atoms): 80 to 2,000 s each on 16 vCPUs (AMD EPYC, Intel Xeon).", "levels of the glass in our DFT code, once with HSE06 and twice with dielectric-dependent PBE0, 6 runs (109 atoms): 350 to 1,003 s each on 16 vCPUs (AMD EPYC, Intel Xeon)."]}